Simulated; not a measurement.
{"formula": "In4(P2S6)3", "space_group": "P2_1/c", "property": "relaxed structure and ground state", "method": {"name": "r²SCAN", "program": "VASP 6.6.1", "in_general": "The crystal is relaxed with density functional theory in VASP, a plane-wave PAW code, using r²SCAN, a meta-GGA functional, with spin. DFT starts from a learned potential's guess (PET-MAD or PET-OMat) where that lies near the starting structure, and from the starting structure too where the guess goes far. A few collinear magnetic orders are tried wherever a moment survives, and the relaxation keeps the starting symmetry unless such an order lowers it. All this is at 0 K, for perfectly ordered crystals, without zero-point energy, spin–orbit coupling, a Hubbard U or long-range dispersion forces. VASP gives the energies, forces and stresses, and our own optimiser moves the atoms and the cell, with the stress corrected for the finite cutoff."}, "notes": ["Its formula, as written here, counts as 2 formula units."], "values": {"volume_Å3_per_atom": 23.79, "density_g_per_cm3": 3.05, "formation_energy_eV_per_atom": -0.489, "cohesive_energy_eV_per_atom": 3.44, "band_gap_eV": 1.88, "least_direct_gap_eV": 1.92, "magnetic_order": "none"}, "structure": {"cell": {"a": 7.129, "b": 10.607, "c": 18.394, "beta": 106.7}, "sites": [["In", "4e", 0.0005, 0.1492, 0.3243], ["In", "4e", 0.0021, 0.1788, 0.0101], ["P", "4e", 0.1624, 0.008, 0.8528], ["P", "4e", 0.1637, 0.513, 0.685], ["P", "4e", 0.1632, 0.0039, 0.515], ["S", "4e", 0.2359, 0.5049, 0.5835], ["S", "4e", 0.238, 0.5089, 0.9183], ["S", "4e", 0.2354, 0.173, 0.9139], ["S", "4e", 0.2466, 0.0151, 0.7578], ["S", "4e", 0.2409, 0.6565, 0.08], ["S", "4e", 0.248, 0.6504, 0.4136], ["S", "4e", 0.2477, 0.6734, 0.7427], ["S", "4e", 0.2504, 0.1459, 0.2443], ["S", "4e", 0.249, 0.1551, 0.5828]], "relaxed_in": "r²SCAN", "starting_structure": "a measured one from the Crystallography Open Database", "before_relaxation": {"space_group": "P2_1/c", "cell": {"a": 6.842, "b": 10.528, "c": 18.266, "beta": 107.67}, "sites": [["In", "4e", 0.0017, 0.1505, 0.3237], ["In", "4e", 0.0024, 0.1801, 0.012], ["P", "4e", 0.1702, 0.008, 0.8538], ["P", "4e", 0.1697, 0.5129, 0.6851], ["P", "4e", 0.1706, 0.0023, 0.5161], ["S", "4e", 0.2454, 0.5045, 0.5837], ["S", "4e", 0.2462, 0.5104, 0.918], ["S", "4e", 0.2476, 0.1735, 0.9162], ["S", "4e", 0.2523, 0.0173, 0.7567], ["S", "4e", 0.2518, 0.6574, 0.0814], ["S", "4e", 0.259, 0.6532, 0.4138], ["S", "4e", 0.2588, 0.674, 0.7457], ["S", "4e", 0.261, 0.149, 0.2445], ["S", "4e", 0.2622, 0.155, 0.5847]]}}, "measured": ["Measured at an unlisted temperature: a = 6.842 Å, b = 10.528 Å, c = 18.266 Å and β = 107.67° (Diehl and Carpentier, Acta Crystallographica B 34, 1097, 1978; COD 2106499). The relaxed volume is 6.3% larger. In the measured cell, the relaxed fractional coordinates put every atom within 0.09 Å of its measured place."], "notes_on_the_results": {"notes": ["Relaxed In₄(P₂S₆)₃ (its formula unit is taken as In₂P₃S₉): space group P2_1/c, 56 atoms in the primitive cell, 23.79 Å³ per atom, 3.05 g/cm³", "Neighbours: In1 and In2 have 6 S at 2.58 to 2.79 Å [InS₆ octahedron, angles 80 to 106°]. P1, P2 and P3 have 3 S at 2.00 to 2.08 Å and 1 P at 2.23 Å. S1, S3 and S5 have 1 P at 2.06 to 2.08 Å and 2 In at 2.66 to 2.79 Å. S2, S4, S6, S7, S8 and S9 have 1 P at 2.00 to 2.02 Å and 1 In at 2.58 to 2.64 Å (P–S–In 99 to 107°). The shortest In–In distance is 3.81 Å.", "The strongest bonds, judged by their lengths, form layers, and the shortest contact between those is S–S at 3.98 Å.", "Formation energy: −0.489 eV per atom, from tetragonal In (space group I4/mmm), black P (space group Cmce; measured enthalpies usually start from red P or else from white P, which lies higher) and orthorhombic S₈ (space group Fddd).", "Magnetism: no moments survive from a start with parallel spins.", "Band gap (r²SCAN): 1.88 eV, indirect, from the zone-boundary point k = (0.5, 0, 0) to Γ. The least direct gap is 1.92 eV, at Γ. Here k is in the reciprocal axes of the conventional cell."]}, "run_times": {"this_calculation": ["The learned potential PET-MAD, first guess at the structure, which DFT may not use (56 atoms): 12 s on 4 vCPUs (Intel Xeon).", "VASP, r²SCAN single point (56 atoms, 4 k-points, spin-polarised, light settings): 9.4 min on 16 vCPUs (AMD EPYC).", "The learned potential PET-OMat, finite-difference Hessian to precondition DFT's relaxation, 2 runs (56 atoms): 29 to 31 s each on 4 vCPUs (AMD EPYC).", "VASP, r²SCAN relaxation (56 atoms, 4 k-points, 4 steps): 36 min on 16 vCPUs (AMD EPYC).", "VASP, r²SCAN relaxation (56 atoms, 20 k-points, 14 steps): 3.6 h on 32 vCPUs (AMD EPYC).", "VASP, r²SCAN single point with band energies (56 atoms, 12 k-points, bands at 44 k-points): 94 min on 16 vCPUs (Intel Xeon).", "Together these used 152 vCPU-hours."]}}